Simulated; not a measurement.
{"formula": "Mg(OH)2", "space_group": "P-3m1", "property": "relaxed structure and ground state", "method": {"name": "r²SCAN", "program": "VASP 6.6.1", "in_general": "The crystal is relaxed with density functional theory in VASP, a plane-wave PAW code, using r²SCAN, a meta-GGA functional, with spin. DFT starts from a learned potential's guess (PET-MAD or PET-OMat) where that lies near the starting structure, and from the starting structure too where the guess goes far. A few collinear magnetic orders are tried wherever a moment survives, and the relaxation keeps the starting symmetry unless such an order lowers it. All this is at 0 K, for perfectly ordered crystals, without zero-point energy, spin–orbit coupling, a Hubbard U or long-range dispersion forces. VASP gives the energies, forces and stresses, and our own optimiser moves the atoms and the cell, with the stress corrected for the finite cutoff."}, "values": {"volume_Å3_per_atom": 7.96, "density_g_per_cm3": 2.43, "formation_energy_eV_per_atom": -1.879, "cohesive_energy_eV_per_atom": 4.28, "band_gap_eV": 5.21, "least_direct_gap_eV": 5.21, "magnetic_order": "none"}, "structure": {"cell": {"a": 3.137, "c": 4.667}, "sites": [["Mg", "1a", 0, 0, 0], ["O", "2d", "1/3", "2/3", 0.2218], ["H", "2d", "1/3", "2/3", 0.4275]], "relaxed_in": "r²SCAN", "starting_structure": "a measured one from the Crystallography Open Database", "before_relaxation": {"space_group": "P-3m1", "cell": {"a": 3.142, "c": 4.766}, "sites": [["Mg", "1a", 0, 0, 0], ["O", "2d", "1/3", "2/3", 0.2216], ["H", "2d", "1/3", "2/3", 0.4303]]}}, "measured": ["Measured at an unlisted temperature: a = 3.142 Å and c = 4.766 Å (Neues Jahrbuch für Mineralogie. Monatshefte, page 137, 1967; COD 1000054). The relaxed volume is 2.4% smaller. In the measured cell, the relaxed fractional coordinates put every atom within 0.02 Å of its measured place."], "notes_on_the_results": {"notes": ["Relaxed Mg(OH)₂: space group P-3m1, 5 atoms in the primitive cell, 7.96 Å³ per atom, 2.43 g/cm³", "Neighbours: Mg has 6 O at 2.09 Å [MgO₆ octahedron, angles 82 to 98°]. O has 1 H at 0.96 Å and 3 Mg at 2.09 Å. H has 1 O at 0.96 Å, and faces 3 O at 2.44 Å (O–H···O 132°). The shortest Mg–Mg distance is 3.14 Å.", "The strongest bonds, judged by their lengths, form layers, and the shortest contact between those is H–H at 1.93 Å. Between atoms other than H it is O–O at 3.17 Å.", "Formation energy: −1.879 eV per atom, from hcp Mg (space group P6_3/mmc), O₂ molecules and H₂ molecules.", "Cohesive energy: 4.28 eV per atom, from free atoms. The elements' own are Mg 1.71, O 2.81, H 2.33.", "Magnetism: no moments survive from a start with parallel spins.", "Band gap (r²SCAN): 5.21 eV, direct, at Γ."]}, "run_times": {"this_calculation": ["VASP, r²SCAN single point (5 atoms, 144 k-points, spin-polarised, light settings): 53 s on 4 vCPUs (AMD EPYC).", "The learned potential PET-OMat, finite-difference Hessian to precondition DFT's relaxation, 2 runs (5 atoms): 9 to 10 s each on 4 vCPUs (AMD EPYC).", "VASP, r²SCAN relaxation, 2 runs (5 atoms, 3 steps): 91 s (144 k-points) and 1.9 min (700 k-points) on 4 vCPUs (AMD EPYC).", "VASP, r²SCAN single point with band energies (5 atoms, 288 k-points, bands at 196 k-points): 71 s on 4 vCPUs (AMD EPYC).", "Together these used 23 vCPU-minutes."]}}